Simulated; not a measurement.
{"formula": "CsBa2NpI8", "space_group": "P2/m", "property": "Bader charges", "method": {"name": "r²SCAN+U (U = 1 eV on Np), with Bader's analysis of the density", "program": "our DFT code", "known_error": "In our tests on over 100 crystals, our DFT code's and VASP's mean charges of an element differed by 0.01 e in the median, and by about 0.3 e at most, in perchlorates, where our DFT code's match a calculation with all the electrons."}, "notes": ["Sites are numbered by element in the order of the structure's list, and are given only where an element's atoms differ by 0.05 e or more.", "A Bader charge is not an oxidation state: in a salt it's usually smaller, and in an alloy it also counts how the atoms share the space.", "Our own script averages the atoms' charges, and gives any maximum of the density on a bond between two like atoms of a non-metal or metalloid to those atoms.", "The values leave out spin–orbit coupling.", "The remaining notes are on the crystal's structure and ground state.", "The ground state's moments on neptunium are the spins alone, without the orbital moments that spin–orbit coupling brings. The real moments on neptunium, and their order, may be quite different, or they may vanish.", "With spin–orbit coupling a gap in r²SCAN+U is usually too narrow, so it needn't be nearer the real one than the gap without.", "r²SCAN+U can choose the wrong magnetic order, or give one to a crystal that really has none."], "caution": "The crystal's structure or ground state is in some doubt; see the notes after the results.", "values": {"mean_charges_e": {"Cs": 0.84, "Ba": 1.54, "Np": 1.88, "I": -0.73}, "charges_of_unlike_sites_e": {"I1": -0.77, "I2": -0.72, "I3": -0.71}, "mean_basin_volumes_Å3": {"Cs": 41.2, "Ba": 31.2, "Np": 24.0, "I": 59.0}}, "structure": {"cell": {"a": 7.797, "b": 10.639, "c": 7.855, "beta": 90.3}, "sites": [["Cs", "1a", 0, 0, 0], ["Ba", "2l", 0.5, 0.2516, 0.5], ["Np", "1b", 0, 0.5, 0], ["I", "2m", 0.2519, 0, 0.3993], ["I", "2n", 0.238, 0.5, 0.3338], ["I", "4o", 0.2444, 0.2937, 0.8567]], "relaxed_in": "r²SCAN+U (U = 1 eV on Np)", "starting_structure": "a calculated one from the Alexandria database"}, "ground_state": {"method": "r²SCAN+U", "program": "our DFT code", "energy_above_hull_meV_per_atom": 73, "magnetic_order": "ferromagnetic", "kind_of_order_is_decided_in_this_method": false}, "notes_on_the_results": {"notes": ["The basins leave out 8% of the cell, where the density is under 0.001 electrons per bohr³.", "The remaining notes are on the crystal's structure and ground state.", "The magnetic order is undecided, since the lowest states are too close to rank with confidence. The spins lie 7.8 Å or more apart and hardly couple, so they would be paramagnetic at all but the lowest temperatures."]}, "run_times": {"this_property": ["Our DFT code, r²SCAN+U single point with Bader charges (12 atoms, 64 k-points, spin-polarised): 81 s on 16 vCPUs (AMD EPYC)."]}}